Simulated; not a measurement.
{"formula": "Sr16V12O39", "space_group": "P1", "property": "orbital make-up of the electronic states", "method": {"name": "r²SCAN+U (U = 1 eV on V), with Löwdin's projections of the states", "program": "our DFT code", "known_error": "In our tests on eleven compounds of Cr to Ni, VASP's U, which acts on other orbitals than our DFT code's, gave the d states 1 to 9 points more of the valence edge, in one made the lowest empty state another band's, and moved the d states' centre up by up to 0.4 eV and the anion's p down by up to 0.6 in the five where those were compared, while another choice of orbitals often changes a share by 10 to 60% of itself."}, "notes": ["Our DFT code projects the states on free atoms' orbitals, made orthogonal by Löwdin's method, and our own script averages over energy, so counts and shares are approximate.", "A shell's centre is the mean energy of the middle 80% of its filled states, over all its element's atoms, and its marks are the means around their 10% and 90% points. Its count includes its share of the bonds, so a formally empty shell has one too.", "What a shell has below the lowest energy that is counted, as in the 2s bands of N, O and F, is left out, so its count can be short.", "Energies are from the valence-band top, and states are counted down to −12 eV. A shell may have gaps between its marks, so its centre is a mean and needn't be a level. Weight in a distant band can pull a mark far out, and the centre too.", "The U lowers the filled states of the shell that it acts on and raises the empty ones, so these figures depend on its size.", "The shares of the highest filled and the lowest empty state are means over any states that are degenerate with them. Those within 0.3 eV can differ, since a flatter band nearby can outweigh that state.", "The rest of the states lies in shells that aren't named, such as most elements' outer s, or in no orbital, as between the atoms. Most metals' empty p shells aren't projected on, so their neighbours' counts and shares take in part of that weight.", "The empty d shell of Sr is projected on for the shares, and not for the counts.", "The d shell of Sr is wide enough to take in part of the neighbours' states, so its weight in the filled states can be too high.", "The remaining notes are on the crystal's structure and ground state.", "In our tests on oxides, the gap in r²SCAN with a U missed measured ones by 0.5 eV on average, and was about as often too wide as too narrow.", "r²SCAN+U can choose the wrong magnetic order, or give one to a crystal that really has none."], "caution": "The crystal's structure or ground state is in some doubt; see the notes after the results.", "structure": {"cell": {"a": 7.715, "b": 8.628, "c": 14.308, "alpha": 79.55, "beta": 82.26, "gamma": 63.45}, "sites": [["Sr", "1a", 0, 0, 0], ["Sr", "1a", 0.0267, 0.0703, 0.7332], ["Sr", "1a", 0.1624, 0.3757, 0.5448], ["Sr", "1a", 0.1919, 0.4439, 0.2741], ["Sr", "1a", 0.2314, 0.5111, 0.0004], ["Sr", "1a", 0.2685, 0.5757, 0.7341], ["Sr", "1a", 0.4168, 0.8659, 0.5442], ["Sr", "1a", 0.4492, 0.9307, 0.2742], ["Sr", "1a", 0.4827, -0.0001, 0.0004], ["Sr", "1a", 0.5184, 0.0698, 0.7367], ["Sr", "1a", 0.6731, 0.3748, 0.5445], ["Sr", "1a", 0.71, 0.4439, 0.2741], ["Sr", "1a", 0.7397, 0.5116, 0.0005], ["Sr", "1a", 0.7703, 0.5779, 0.7343], ["Sr", "1a", 0.928, 0.8664, 0.5438], ["Sr", "1a", 0.9658, 0.9308, 0.2741], ["V", "1a", 0.0611, 0.1544, 0.4134], ["V", "1a", 0.097, 0.22, 0.1373], ["V", "1a", 0.1298, 0.2915, 0.8611], ["V", "1a", 0.3122, 0.6506, 0.4157], ["V", "1a", 0.346, 0.7203, 0.1405], ["V", "1a", 0.383, 0.7863, 0.8598], ["V", "1a", 0.5601, 0.1471, 0.4307], ["V", "1a", 0.5984, 0.2239, 0.1245], ["V", "1a", 0.6309, 0.2933, 0.857], ["V", "1a", 0.8106, 0.6526, 0.418], ["V", "1a", 0.8472, 0.7186, 0.1398], ["V", "1a", 0.879, 0.797, 0.8573], ["O", "1a", -0.0007, 0.5501, 0.868], ["O", "1a", 0.0451, 0.1159, 0.5542], ["O", "1a", 0.0535, 0.6539, 0.4142], ["O", "1a", 0.0801, 0.1871, 0.2711], ["O", "1a", 0.1044, 0.7167, 0.141], ["O", "1a", 0.1123, 0.2557, 0.0044], ["O", "1a", 0.1295, 0.7913, 0.8624], ["O", "1a", 0.1458, 0.3294, 0.7214], ["O", "1a", 0.1877, 0.9004, 0.4138], ["O", "1a", 0.2231, 0.9684, 0.1365], ["O", "1a", 0.258, 0.034, 0.8648], ["O", "1a", 0.2905, 0.622, 0.5569], ["O", "1a", 0.3262, 0.6916, 0.2785], ["O", "1a", 0.3299, 0.1596, 0.4028], ["O", "1a", 0.3507, 0.2202, 0.1391], ["O", "1a", 0.3691, 0.7419, 0.0038], ["O", "1a", 0.3733, 0.2915, 0.8631], ["O", "1a", 0.3967, 0.831, 0.7178], ["O", "1a", 0.4321, 0.4102, 0.4164], ["O", "1a", 0.4785, 0.4471, 0.1573], ["O", "1a", 0.5017, 0.5504, 0.8588], ["O", "1a", 0.5412, 0.1203, 0.5601], ["O", "1a", 0.5685, 0.6537, 0.4144], ["O", "1a", 0.5913, 0.7168, 0.1407], ["O", "1a", 0.6124, 0.2593, 0.9981], ["O", "1a", 0.6306, 0.7915, 0.8629], ["O", "1a", 0.6498, 0.3245, 0.7199], ["O", "1a", 0.6847, 0.9085, 0.4107], ["O", "1a", 0.7099, 0.9852, 0.1552], ["O", "1a", 0.7605, 0.0311, 0.8622], ["O", "1a", 0.794, 0.6177, 0.5569], ["O", "1a", 0.792, 0.1596, 0.403], ["O", "1a", 0.8301, 0.686, 0.2725], ["O", "1a", 0.8424, 0.2201, 0.1392], ["O", "1a", 0.8538, 0.7704, 0.0108], ["O", "1a", 0.8863, 0.2916, 0.8631], ["O", "1a", 0.8994, 0.8242, 0.7195], ["O", "1a", 0.9378, 0.4009, 0.4136], ["O", "1a", 0.9699, 0.4744, 0.1373]], "relaxed_in": "r²SCAN+U (U = 1 eV on V)", "starting_structure": "a calculated one from the Materials Project"}, "values": {"filled_shells": {"V 3d": {"electrons_per_atom": 3.0, "centre_eV": -3.8, "lower_mark_eV": -6.0, "upper_mark_eV": -0.3}, "O 2p": {"electrons_per_atom": 5.1, "centre_eV": -3.86, "lower_mark_eV": -5.8, "upper_mark_eV": -2.2}}, "shares_within_0.3_eV_of_the_valence_band_top_percent": {"V 3d": 69, "O 2p": 26, "Sr 4d": 3, "the rest": 2}, "shares_within_0.3_eV_of_the_conduction_band_bottom_percent": {"V 3d": 75, "O 2p": 22, "Sr 4d": 2, "the rest": 1}, "shares_of_the_highest_filled_state_percent": {"V 3d": 68, "O 2p": 28, "Sr 4d": 2, "the rest": 2}, "shares_of_the_lowest_empty_state_percent": {"V 3d": 76, "O 2p": 21, "Sr 4d": 2, "the rest": 1}, "other_spins_edge_below_the_valence_band_top_eV": 0.03, "other_spins_edge_above_the_conduction_band_bottom_eV": 0.32, "top_and_bottom_have_opposite_spins": true}, "ground_state": {"method": "r²SCAN+U", "program": "our DFT code", "energy_above_hull_meV_per_atom": 0, "magnetic_order": "ferrimagnetic", "kind_of_order_is_decided_in_this_method": false}, "notes_on_the_results": {"notes": ["The remaining notes are on the crystal's structure and ground state.", "The magnetic order is undecided, since the lowest states are too close to rank with confidence.", "The electrons with a U may settle in several states, and this is the lowest that a search found in this cell."]}, "run_times": {"this_property": ["Our DFT code, r²SCAN+U single point with density of states, 2 runs (67 atoms, 60 k-points, 256-point k-mesh for the density of states, spin-polarised): 66 to 69 min each on 16 vCPUs (AMD EPYC).", "Of these, the runs added for the analysis of the shells (methods run: r²SCAN+U) used 18 vCPU-hours.", "Of these, the runs added for the analysis of the band edges (methods run: r²SCAN+U) used 18 vCPU-hours.", "A calculation may also rest on runs that weren't added for it."]}}